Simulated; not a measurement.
{"formula": "V2O3", "space_group": "C2/c", "property": "the elastic constants, and the bulk, shear and Young's moduli", "method": {"name": "small strains, starting from the crystal as relaxed in r²SCAN+U (U = 1 eV on V)", "program": "our DFT code", "run_in": "r²SCAN+U", "as_run": ["Our DFT code strained the relaxed crystal, in r²SCAN+U."], "by_quantity": ["elastic constant C₁₁, elastic constant C₁₂, elastic constant C₁₃, elastic constant C₃₃, elastic constant C₄₄, elastic constant C₆₆: r²SCAN+U; in the listed cell's axes, as a mean over any domains of the calculated C2/c structure"], "in_general": "The cell is strained slightly along each independent direction, its atoms are relaxed, and the elastic constants are read from the stresses, in the ground state's own method and magnetic order. The moduli are Hill's means for a dense polycrystal at 0 K. They say how a perfect crystal gives at first, and nothing of when it yields or breaks. Our DFT code, VASP or ABINIT gives the forces and stresses, and our own scripts fit the constants to them. Outside our DFT code they also relax the atoms, and they correct VASP's stress for its cutoff."}, "notes": ["Our DFT code strained the relaxed crystal, in r²SCAN+U."], "structure": {"cell": {"a": 8.631, "b": 5.074, "c": 5.545, "beta": 123.34}, "sites": [["V", "8f", 0.0955, 0.2469, 0.0482], ["O", "4e", 0, 0.0696, 0.25], ["O", "8f", 0.1527, 0.4, 0.7579]], "relaxed_in": "r²SCAN+U (U = 1 eV on V)", "starting_structure": "a measured one from the Crystallography Open Database"}, "values": {"bulk_modulus_in_GPa": 216, "shear_modulus_in_GPa": 98, "Young's_modulus_in_GPa": 255}, "notes_on_the_results": {"notes": ["Elastic constants in GPa (atoms relaxed under strains of about 1%, x along a and y in the plane of a and b): C₁₁ = 390, C₁₂ = 134, C₁₃ = 171, C₂₂ = 317, C₂₃ = 152, C₃₃ = 338, C₄₄ = 108, C₅₅ = 107, C₆₆ = 84.9, C₁₅ = −5.7, C₂₅ = −11.6, C₃₅ = −5.9, C₄₆ = −17.4.", "A polycrystal, by Hill's mean: bulk modulus 216 GPa, shear modulus 97.6 GPa, Young's modulus 255 GPa, Poisson's ratio 0.30."]}, "run_times": {"this_calculation": ["Our DFT code, r²SCAN+U relaxation in a fixed cell for the elastic constants, 9 runs (20 atoms, 240 k-points, spin-polarised): from 45 s (1 step) to 12 min (6 steps) on 16 vCPUs, summing to 56 min."]}}